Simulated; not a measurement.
{"formula": "Mg5PtIn", "space_group": "P4/mmm", "property": "Bader charges", "method": {"name": "r²SCAN, with Bader's analysis of the density", "program": "our DFT code", "known_error": "In our tests on over 100 crystals, our DFT code's and VASP's mean charges of an element differed by 0.01 e in the median, and by about 0.3 e at most, in perchlorates, where our DFT code's match a calculation with all the electrons."}, "notes": ["Sites are numbered by element in the order of the structure's list, and are given only where an element's atoms differ by 0.05 e or more.", "A Bader charge is not an oxidation state: in a salt it's usually smaller, and in an alloy it also counts how the atoms share the space.", "Our own script averages the atoms' charges, and gives any maximum of the density on a bond between two like atoms of a non-metal or metalloid to those atoms.", "Electrons between the atoms, as in an electride, count as an atom's unless the density has a maximum there.", "The values leave out spin–orbit coupling."], "structure": {"cell": {"a": 4.546, "c": 7.1}, "sites": [["Mg", "1a", 0, 0, 0], ["Mg", "4i", 0, 0.5, 0.2967], ["Pt", "1b", 0, 0, 0.5], ["In", "1c", 0.5, 0.5, 0]], "relaxed_in": "r²SCAN", "starting_structure": "a calculated one from the Alexandria database"}, "values": {"mean_charges_e": {"Mg": 1.45, "Pt": -4.23, "In": -3.03}, "charges_of_unlike_sites_e": {"Mg1": 1.37, "Mg2": 1.47}, "mean_basin_volumes_Å3": {"Mg": 7.8, "Pt": 54.6, "In": 53.1}}, "ground_state": {"method": "r²SCAN", "program": "our DFT code", "energy_above_hull_meV_per_atom": 1, "magnetic_order": "none"}, "run_times": {"this_property": ["Our DFT code, r²SCAN single point with Bader charges (7 atoms, 640 k-points): 16 s on 4 vCPUs (AMD EPYC)."]}}